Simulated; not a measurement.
{"formula": "Ni2Ge", "space_group": "P6_3/mmc", "property": "surface energy and work function", "of": {"face": "(1 1 -2 0)", "termination": "Ni2Ge, with Ni2Ge at 1.99 Å beneath it as cut"}, "method": {"name": "r²SCAN on a slab", "program": "dft", "known_error": "In our r²SCAN tests, work functions were 0.2 eV too low on average and up to 0.7 (37 faces of 16 crystals), and five elements' mean surface energies within 21% of measurement; compounds' are untested."}, "notes": ["The slab has no spin, so any moment that Ni would take up at the face is left out.", "The surface stress is rough: in our test on one face of a metal, it went from 0.8 to 1.9 N/m with the mesh and the thickness.", "The cut breaks 34.6 Ni–Ge (2.30 to 2.62 Å) and 23.1 Ni–Ni (2.62 Å) bonds per nm², for the two new faces together.", "The slab is bare and stoichiometric. A learned potential (PET-OMat) chose its cut and starting positions, from which r²SCAN relaxed it, with its middle held. A reconstruction may have been missed, and no other thickness was tried.", "The remaining notes are on the crystal's structure and ground state.", "A real form can lie above another if it is made at high pressure or temperature. DFT can also misrank two forms, as r²SCAN puts rutile above anatase, and hcp Co above bcc."], "caution": "The crystal's structure or ground state is in some doubt; see the notes after the results.", "values": {"surface_energy_J_per_m2": 1.44, "work_function_eV": 4.94, "tensile_surface_stress_averaged_over_directions_N_per_m": 4.6, "outer_atoms_move_out_from_slab_middle_A": {"Ni": {"least": -0.19, "greatest": 0.06}, "Ge": 0.18}}, "structure": {"cell": {"a": 3.979, "c": 5.034}, "sites": [["Ni", "2a", 0, 0, 0], ["Ni", "2c", "1/3", "2/3", 0.25], ["Ge", "2d", "1/3", "2/3", 0.75]], "relaxed_in": "r²SCAN", "starting_structure": "a calculated one from the Materials Project", "slab": {"atoms": 36, "thickness_A": 11.9, "surface_cell": {"a": 5.03, "b": 6.89, "gamma": 90.0}}}, "ground_state": {"method": "r²SCAN", "program": "dft", "energy_above_hull_meV_per_atom": 33, "magnetic_order": "none"}, "notes_on_the_results": {"notes": ["The remaining notes are on the crystal's structure and ground state.", "Another structure of this formula, one from the Materials Project in space group Pnma, lies 30 meV per atom below the crystal."]}, "run_times": {"this_property": ["The learned potential PET-OMat, first guess at the structure, which DFT may not use (6 atoms): 9 s on 4 vCPUs (AMD EPYC).", "The learned potential PET-OMat, screening and relaxations of candidate slabs, 3 runs (at most 112 atoms): from 41 s (1 face) to 5.2 min (13 faces) on 16 vCPUs (AMD EPYC), summing to 7.2 min.", "r²SCAN relaxation in a fixed cell, 2 runs (cell with vacuum): 40 s (18 atoms, 100 k-points, 6 steps) and 3.5 min (36 atoms, 48 k-points, 4 steps) on 4 vCPUs.", "r²SCAN relaxation in a fixed cell (36 atoms, 60 k-points, cell with vacuum, 5 steps): 5 s on one H100 GPU.", "r²SCAN relaxation in a fixed cell, 2 runs (cell with vacuum, 5 steps): 52 s (30 atoms, 80 k-points) and 86 s (60 atoms, 40 k-points) on 16 vCPUs (AMD EPYC).", "r²SCAN single point, 5 runs: from 18 s (12 atoms, 1,463 k-points) to 2.1 min (36 atoms, 88 k-points, cell with vacuum) on 16 vCPUs (AMD EPYC), summing to 5.8 min.", "r²SCAN single point, 5 runs: from 9 s (6 atoms, 2,548 k-points) to 43 s (18 atoms, 196 k-points, cell with vacuum) on 4 vCPUs (AMD EPYC), summing to 2.2 min.", "Together these used 4.5 vCPU-hours and 5 s of an H100.", "These runs were for 5 cuts of its faces together."]}}